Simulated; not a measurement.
{"formula": "C8H18Cu2I2N2", "space_group": "P2_1/c", "property": "electric field gradients and quadrupole couplings", "method": {"name": "r²SCAN+rVV10", "program": "dft", "known_error": "In our tests on 74 crystals, 83 quadrupole couplings of various elements lay typically 10% from the measured ones, and within 25% four times in five, though small ones can be far off."}, "notes": ["The gradients are for atoms at rest. Vzz is the tensor's principal value of largest size. A coupling is the size of eQVzz/h, for the isotope's tabulated quadrupole moment Q (Stone, IAEA, INDC(NDS)-0833, 2021). A site's number counts its element's sites in the structure's order.", "Spin–orbit coupling is left out, which can move the gradients at and beside I. In our tests it moved some heavy elements' by next to nothing, and Bi's in Bi₂Se₃ by over half.", "Our tests had no ²H, and no ¹⁴N in a molecule. Where water or a CH₃, NH₃ or NH₄ group turns, a measured coupling is an average, and can be far smaller.", "The remaining notes are on the crystal's structure and ground state.", "r²SCAN binds monovalent Cu in halides too weakly against divalent Cu and the metal, by 0.3 to 0.5 eV for each Cu atom in our tests against measurement. So it makes the real CuCl, CuBr and CuI unstable, and halides with less Cu too stable.", "r²SCAN+rVV10 puts Cu's and Ag's filled d levels too high, so such a compound's gap is typically 0.6 to 1.1 eV too narrow, and can close."], "values": {"sites": {"N": {"Vzz_1e21_V_per_m2": -7.13, "asymmetry": 0.03, "isotope": "14N", "quadrupole_coupling_size_MHz": 3.52, "highest_NQR_line_MHz": 2.67}, "H1": {"Vzz_1e21_V_per_m2": 2.69, "asymmetry": 0.05, "isotope": "2H", "quadrupole_coupling_size_MHz": 0.186, "highest_NQR_line_MHz": 0.142}, "H2": {"Vzz_1e21_V_per_m2": 2.57, "asymmetry": 0.06, "isotope": "2H", "quadrupole_coupling_size_MHz": 0.177, "highest_NQR_line_MHz": 0.136}, "H3": {"Vzz_1e21_V_per_m2": 2.55, "asymmetry": 0.05, "isotope": "2H", "quadrupole_coupling_size_MHz": 0.176, "highest_NQR_line_MHz": 0.134}, "H4": {"Vzz_1e21_V_per_m2": 2.78, "asymmetry": 0.03, "isotope": "2H", "quadrupole_coupling_size_MHz": 0.192, "highest_NQR_line_MHz": 0.146}, "H5": {"Vzz_1e21_V_per_m2": 2.68, "asymmetry": 0.05, "isotope": "2H", "quadrupole_coupling_size_MHz": 0.185, "highest_NQR_line_MHz": 0.141}, "H6": {"Vzz_1e21_V_per_m2": 2.76, "asymmetry": 0.04, "isotope": "2H", "quadrupole_coupling_size_MHz": 0.191, "highest_NQR_line_MHz": 0.145}, "H7": {"Vzz_1e21_V_per_m2": 2.6, "asymmetry": 0.06, "isotope": "2H", "quadrupole_coupling_size_MHz": 0.18, "highest_NQR_line_MHz": 0.137}, "H8": {"Vzz_1e21_V_per_m2": 2.66, "asymmetry": 0.06, "isotope": "2H", "quadrupole_coupling_size_MHz": 0.183, "highest_NQR_line_MHz": 0.14}, "H9": {"Vzz_1e21_V_per_m2": 2.77, "asymmetry": 0.03, "isotope": "2H", "quadrupole_coupling_size_MHz": 0.192, "highest_NQR_line_MHz": 0.145}, "Cu": {"Vzz_1e21_V_per_m2": 10.4, "asymmetry": 0.69, "Vzz_axis": "at 90° to its shortest bond (to N)", "isotope": "63Cu", "quadrupole_coupling_size_MHz": 55.1, "highest_NQR_line_MHz": 29.6}, "C1": {"Vzz_1e21_V_per_m2": 2.65, "asymmetry": 0.36}, "C2": {"Vzz_1e21_V_per_m2": 2.67, "asymmetry": 0.31}, "C3": {"Vzz_1e21_V_per_m2": 0.65, "asymmetry": 0.45}, "C4": {"Vzz_1e21_V_per_m2": 2.84, "asymmetry": 0.22}, "I": {"Vzz_1e21_V_per_m2": 34.9, "asymmetry": 0.24, "isotope": "127I", "quadrupole_coupling_size_MHz": 581, "highest_NQR_line_MHz": 172}}}, "structure": {"cell": {"a": 7.095, "b": 12.359, "c": 7.721, "beta": 92.04}, "sites": [["N", "4e", 0.1424, 0.0486, 0.3915], ["H", "4e", 0.017, 0.6903, 0.0725], ["H", "4e", 0.0793, 0.1321, 0.6215], ["H", "4e", 0.2423, 0.5413, 0.1089], ["H", "4e", 0.2358, 0.2294, 0.8449], ["H", "4e", 0.2631, 0.6065, 0.9046], ["H", "4e", 0.2576, 0.195, 0.1509], ["H", "4e", 0.3848, 0.117, 0.5142], ["H", "4e", 0.4212, 0.047, 0.3176], ["H", "4e", 0.461, 0.2403, 0.2688], ["Cu", "4e", 0.0411, 0.0228, 0.1461], ["C", "4e", 0.0121, 0.1141, 0.4939], ["C", "4e", 0.1719, 0.5559, 0.982], ["C", "4e", 0.3185, 0.2087, 0.2813], ["C", "4e", 0.3278, 0.1035, 0.3816], ["I", "4e", 0.2516, 0.6119, 0.488]], "relaxed_in": "r²SCAN+rVV10", "starting_structure": "a measured one from the Crystallography Open Database"}, "ground_state": {"method": "r²SCAN+rVV10", "program": "dft", "energy_above_hull_meV_per_atom": 133, "magnetic_order": "none"}, "notes_on_the_results": {"notes": ["By Löwdin's projections, Cu's d orbitals hold 9.86 electrons, and dxy + dx²−y² − (dxz + dyz)/2 − dz² is −0.04, with z along the axis of Vzz. These counts move charge from anions to cations, so they compare only between sites with like neighbours, and to about 0.03 electron. A positive imbalance makes Vzz more positive, but uneven p orbitals, which aren't counted, often outweigh it."]}, "run_times": {"this_property": ["r²SCAN+rVV10 single point with electric field gradients (64 atoms, 60 k-points): 22 s on 16 vCPUs (AMD EPYC).", "r²SCAN+rVV10 single point (64 atoms, 60 k-points): 37 s on 16 vCPUs (AMD EPYC).", "Together these used 16 vCPU-minutes."]}}